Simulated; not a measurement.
{"material": "amorphous SiO₂/largely crystalline HfO₂ with an oxide layer of 75% Ca and 25% Na", "family": "dipole layers between amorphous silica and largely crystalline hafnia", "design": {"dopant": "Ca", "codopant": "Na", "share": 25}, "added_cations_1e14_per_cm2": {"Ca": 5.44, "Na": 1.81}, "method": "Learned potentials made this structure. NEP89 quenched the two films, and PET-MAD relaxed them, and then, with every mass set to 25 u, melted the middle of the stack at 5000 K, held it at 3200 K for 4.5 ps, cooled it to 1400 K in 9 ps and then to 100 K, and relaxed it. r²SCAN at 500 eV (PAW, Γ point, dipole correction) then relaxed it for up to 12 steps, towards 0.12 eV/Å. Atoms tagged 0 stayed where the potentials put them, and those tagged 2 moved as one body. The undoped stacks' and crystalline oxides' values were calculated beforehand in the DFT code, with the same PAW files. A threshold shift is the vacuum step of a blank, which is the same stack with a layer of HfO₂, less this stack's.", "check_against_measurements": "This method missed its check: for six elements, differences between mean shifts were 0.32 V off, where 0.25 was allowed and predicting no change gives 0.44. That supports a large change's direction, and not its size. The other quantities are unchecked. No measured shift was compared for Ca. No measured shift was compared for Na.", "limits": "There is no silicon channel, gate metal or fixed charge, and the layer was put at the interface by hand. The potentials have no explicit long-range electrostatics. PET-MAD's energies favour large dipoles more than r²SCAN's do, so it probably exaggerates differences between layers. The slab's free faces can set its gap. The melt's height is fixed by an assumed volume for each oxide, which the added thickness mostly repeats.", "note": "This is one small glass. Its step scatters from glass to glass by 0.6 to 1.2 V, depending on the layer, so only the mean of many is a prediction. A state's shares are as the DFT code divides it among the atoms, and another division would give other shares.", "zero_of_the_shifts": "The blank only adds HfO₂ to HfO₂, which should shift nothing, yet its vacuum step lies 0.26 ± 0.05 V from that of the stack with no layer, for an unknown cause. So the zero of these shifts is unsure by about that much, and those from the blank were mostly more negative than the measured ones.", "threshold_shift_of_all_cells_V": {"mean": -1.138, "standard_error": 0.086, "cells": 128, "mean_from_the_stack_with_no_layer": -0.874}, "r2SCAN": {"vacuum_step_hafnia_less_silica_eV": -0.476, "slab_gap_eV": 4.237, "highest_filled_state_shares": {"O": 0.95, "Si": 0.0, "Hf": 0.05, "Ca": 0.0, "Na": 0.0}, "lowest_empty_state_shares": {"O": 0.66, "Si": 0.24, "Hf": 0.03, "Ca": 0.04, "Na": 0.03}, "threshold_shift_V": -1.117, "largest_force_left_eV_per_angstrom": 0.106, "dopants": {"Ca": {"effective_coordination_number": 5.03, "oxygen_bond_angstrom": 2.363, "share_of_its_oxygens_on_Si": 0.64, "share_of_its_oxygens_on_Hf": 0.64}, "Na": {"effective_coordination_number": 4.3, "oxygen_bond_angstrom": 2.302, "share_of_its_oxygens_on_Si": 0.5, "share_of_its_oxygens_on_Hf": 0.5}}, "Si_O_Si_bridges": 40, "oxygens_on_one_Si": 16, "O_O_bonds": 0}, "structure_from_the_learned_potentials": {"cell_angstrom": [10.5, 10.5, 28.0], "elements": "O O O Si O Si O Si O O O Si Si O Si O Si O O Si O O O Si Si O O O Si Si O Si O Si O Si O Si O Si O O Si O Si O O O O Si O O O O O O O O O O Si O Si O Si O O O O O Si O O O O O Hf O Hf Hf Hf Hf O O O O Hf O O Hf O O Hf O O Hf O O Hf O O O Hf O O O O Hf O Hf Hf O O O Hf O Hf O Hf O Hf O O Hf O O O O O O O O O O Hf Hf O Hf O Hf O O Hf O Ca O O Ca Ca O O Ca O Ca O O Ca Na Na", "tags": "000101100101110000010110110111000110101010011011010010101100001101010001111121112211212122222212221121112121221222111212111222212112112122122112111111111111111", "positions_angstrom": [[5.747, 2.725, 7.58], [1.735, 3.892, 5.611], [0.318, 4.396, 7.758], [6.402, 2.902, 9.027], [6.294, 5.914, 7.44], [2.686, 5.173, 15.377], [1.478, 3.976, 10.181], [0.259, 4.372, 6.13], [9.318, 0.576, 5.349], [5.955, 7.675, 12.166], [5.131, 6.697, 5.344], [0.416, 8.506, 11.906], [0.59, 4.952, 9.305], [10.007, 4.687, 12.87], [8.843, 1.992, 6.01], [10.344, 5.91, 5.727], [7.461, 5.685, 8.542], [9.013, 8.357, 5.989], [1.593, 8.544, 7.713], [6.332, 0.191, 10.49], [6.5, 4.325, 5.389], [5.81, 9.372, 9.618], [10.119, 9.916, 12.198], [5.953, 2.95, 5.991], [1.751, 7.935, 9.221], [5.189, 5.324, 11.607], [3.918, 0.04, 8.576], [9.754, 5.374, 10.198], [7.746, 8.346, 15.726], [4.387, 9.007, 8.911], [9.634, 3.344, 5.52], [9.035, 6.769, 6.191], [1.346, 0.962, 8.382], [9.427, 5.722, 11.791], [3.672, 3.098, 12.136], [6.416, 5.857, 5.81], [0.76, 8.572, 10.307], [2.049, 9.017, 6.231], [5.236, 3.41, 10.027], [10.226, 0.905, 8.413], [6.907, 6.473, 9.854], [4.352, 7.884, 7.683], [3.193, 3.701, 6.339], [1.533, 6.331, 9.099], [6.456, 6.362, 11.438], [0.735, 9.336, 5.373], [3.248, 8.288, 9.841], [1.568, 6.235, 15.93], [9.304, 1.963, 7.579], [5.074, 3.704, 11.645], [8.743, 6.346, 7.764], [9.842, 10.011, 7.686], [7.956, 6.894, 16.453], [4.4, 3.028, 5.426], [7.766, 10.288, 11.224], [3.531, 5.275, 6.82], [3.93, 6.052, 14.785], [6.095, 2.957, 12.649], [7.236, 1.981, 5.674], [2.794, 10.474, 6.338], [9.833, 9.723, 6.086], [7.792, 6.409, 5.236], [9.228, 0.582, 11.445], [9.188, 1.827, 12.422], [3.943, 6.858, 6.446], [9.819, 0.932, 9.971], [7.516, 4.09, 8.859], [8.676, 8.717, 14.485], [2.828, 7.73, 5.633], [3.059, 2.506, 7.461], [2.815, 0.906, 7.691], [6.822, 1.436, 9.545], [6.198, 4.583, 15.285], [5.146, 3.171, 18.404], [9.494, 0.38, 18.451], [8.394, 3.37, 16.006], [0.574, 5.504, 22.334], [2.932, 1.015, 16.78], [7.296, 10.197, 18.522], [9.417, 2.142, 17.332], [2.325, 8.169, 21.229], [7.573, 5.505, 22.334], [9.543, 5.702, 18.233], [9.882, 7.255, 12.056], [7.575, 6.757, 20.75], [2.138, 8.618, 19.05], [9.323, 8.168, 21.232], [2.043, 5.849, 18.58], [7.572, 4.033, 20.946], [5.82, 2.917, 21.236], [0.573, 9.284, 20.946], [9.322, 4.357, 22.761], [7.575, 0.253, 22.34], [7.571, 1.506, 20.758], [5.356, 1.871, 15.384], [0.574, 0.252, 22.34], [5.828, 9.606, 22.761], [2.323, 4.355, 22.763], [6.349, 3.129, 16.732], [7.43, 1.661, 17.661], [7.576, 9.286, 20.943], [0.512, 3.6, 17.011], [4.575, 1.578, 13.419], [3.242, 4.117, 16.568], [5.818, 1.549, 22.712], [6.516, 8.233, 18.922], [2.322, 6.797, 22.701], [0.539, 4.523, 18.833], [5.823, 6.8, 22.704], [4.072, 5.505, 22.332], [1.89, 2.369, 15.79], [4.07, 4.032, 20.944], [9.321, 9.604, 22.764], [9.325, 1.547, 22.712], [0.24, 9.372, 18.642], [9.228, 8.238, 19.139], [7.767, 6.63, 18.608], [2.321, 1.545, 22.714], [5.669, 6.255, 16.083], [5.821, 4.359, 22.758], [2.405, 7.553, 17.331], [5.434, 10.46, 17.84], [3.388, 8.738, 16.008], [2.321, 2.914, 21.239], [0.573, 6.756, 20.748], [4.074, 6.757, 20.748], [2.326, 9.603, 22.759], [7.867, 9.531, 16.789], [9.326, 6.798, 22.706], [0.631, 8.669, 16.867], [2.341, 3.335, 19.153], [0.573, 1.505, 20.757], [6.454, 5.314, 17.851], [1.573, 8.471, 13.013], [9.321, 2.917, 21.237], [3.796, 4.679, 18.542], [4.07, 1.506, 20.756], [5.826, 8.169, 21.229], [2.657, 1.555, 14.074], [4.076, 0.252, 22.339], [4.078, 9.285, 20.945], [4.82, 10.166, 14.102], [4.449, 10.433, 16.142], [0.573, 4.032, 20.946], [9.831, 5.383, 15.95], [1.883, 4.09, 14.475], [9.544, 3.079, 19.129], [8.086, 3.452, 13.568], [0.259, 9.693, 14.799], [0.184, 1.289, 15.861], [5.319, 0.518, 11.691], [6.846, 9.347, 13.174], [6.18, 8.098, 15.225], [1.346, 3.282, 12.351], [7.791, 5.622, 12.087], [4.194, 6.462, 17.468], [3.746, 8.097, 13.686], [3.777, 1.324, 18.718], [3.486, 4.898, 9.455]]}, "structure_after_r2SCAN": {"cell_angstrom": [10.5, 10.5, 28.0], "elements": "O O O Si O Si O Si O O O Si Si O Si O Si O O Si O O O Si Si O O O Si Si O Si O Si O Si O Si O Si O O Si O Si O O O O Si O O O O O O O O O O Si O Si O Si O O O O O Si O O O O O Hf O Hf Hf Hf Hf O O O O Hf O O Hf O O Hf O O Hf O O Hf O O O Hf O O O O Hf O Hf Hf O O O Hf O Hf O Hf O Hf O O Hf O O O O O O O O O O Hf Hf O Hf O Hf O O Hf O Ca O O Ca Ca O O Ca O Ca O O Ca Na Na", "tags": "000101100101110000010110110111000110101010011011010010101100001101010001111121112211212122222212221121112121221222111212111222212112112122122112111111111111111", "positions_angstrom": [[5.747, 2.725, 7.58], [1.735, 3.892, 5.611], [0.318, 4.396, 7.758], [6.433, 2.879, 9.008], [6.294, 5.914, 7.44], [2.888, 4.92, 15.116], [1.511, 3.932, 10.134], [0.259, 4.372, 6.13], [9.318, 0.576, 5.349], [5.896, 7.608, 12.066], [5.131, 6.697, 5.344], [0.416, 8.455, 11.8], [0.616, 4.927, 9.296], [10.034, 4.681, 12.857], [8.843, 1.992, 6.01], [10.344, 5.91, 5.727], [7.461, 5.685, 8.542], [9.013, 8.357, 5.989], [1.593, 8.544, 7.713], [6.406, 0.144, 10.364], [6.5, 4.325, 5.389], [5.887, 9.34, 9.476], [10.177, 9.885, 12.132], [5.953, 2.95, 5.991], [1.779, 7.914, 9.199], [5.213, 5.234, 11.54], [3.918, 0.04, 8.576], [9.765, 5.3, 10.173], [7.935, 8.112, 15.455], [4.405, 9.009, 8.893], [9.634, 3.344, 5.52], [9.035, 6.769, 6.191], [1.346, 0.962, 8.382], [9.44, 5.683, 11.755], [3.681, 3.007, 12.043], [6.416, 5.857, 5.81], [0.742, 8.576, 10.21], [2.049, 9.017, 6.231], [5.224, 3.336, 9.961], [10.226, 0.905, 8.413], [6.924, 6.48, 9.834], [4.352, 7.884, 7.683], [3.193, 3.701, 6.339], [1.566, 6.307, 9.104], [6.454, 6.295, 11.394], [0.735, 9.336, 5.373], [3.267, 8.288, 9.832], [1.782, 5.997, 15.658], [9.304, 1.963, 7.579], [5.077, 3.615, 11.578], [8.743, 6.346, 7.764], [9.842, 10.011, 7.686], [8.156, 6.633, 16.105], [4.4, 3.028, 5.426], [7.821, 10.24, 11.133], [3.531, 5.275, 6.82], [4.11, 5.799, 14.483], [6.132, 2.821, 12.488], [7.236, 1.981, 5.674], [2.794, 10.474, 6.338], [9.833, 9.723, 6.086], [7.792, 6.409, 5.236], [9.264, 0.543, 11.414], [9.219, 1.789, 12.377], [3.943, 6.858, 6.446], [9.852, 0.954, 9.962], [7.516, 4.09, 8.859], [8.814, 8.519, 14.194], [2.828, 7.73, 5.633], [3.059, 2.506, 7.461], [2.815, 0.906, 7.691], [6.914, 1.412, 9.461], [6.374, 4.349, 14.979], [5.396, 2.94, 18.214], [9.68, 0.139, 18.166], [8.558, 3.168, 15.761], [0.766, 5.197, 21.982], [3.093, 0.724, 16.507], [7.516, 9.933, 18.253], [9.574, 1.904, 17.039], [2.517, 7.862, 20.877], [7.765, 5.198, 21.982], [9.764, 5.466, 17.888], [9.858, 7.23, 11.918], [7.767, 6.45, 20.398], [2.348, 8.37, 18.742], [9.515, 7.861, 20.88], [2.256, 5.594, 18.3], [7.764, 3.726, 20.594], [6.012, 2.61, 20.884], [0.765, 8.976, 20.594], [9.514, 4.05, 22.409], [7.767, -0.054, 21.988], [7.763, 1.2, 20.406], [5.483, 1.656, 15.157], [0.766, -0.055, 21.988], [6.02, 9.298, 22.41], [2.515, 4.048, 22.412], [6.544, 2.921, 16.498], [7.606, 1.396, 17.335], [7.768, 8.979, 20.591], [0.695, 3.364, 16.707], [4.63, 1.41, 13.245], [3.463, 3.854, 16.284], [6.01, 1.242, 22.361], [6.721, 7.942, 18.566], [2.514, 6.49, 22.35], [0.736, 4.281, 18.52], [6.015, 6.493, 22.352], [4.264, 5.198, 21.98], [2.054, 2.121, 15.561], [4.262, 3.725, 20.592], [9.513, 9.297, 22.412], [9.517, 1.24, 22.361], [0.444, 9.142, 18.349], [9.429, 7.986, 18.794], [7.983, 6.358, 18.258], [2.513, 1.238, 22.363], [5.845, 6.027, 15.773], [6.013, 4.052, 22.406], [2.609, 7.295, 17.055], [5.648, 10.199, 17.588], [3.611, 8.465, 15.749], [2.513, 2.608, 20.887], [0.765, 6.449, 20.397], [4.266, 6.45, 20.397], [2.518, 9.296, 22.408], [8.121, 9.28, 16.524], [9.518, 6.491, 22.354], [0.852, 8.439, 16.584], [2.534, 3.055, 18.804], [0.765, 1.198, 20.405], [6.665, 5.041, 17.504], [1.609, 8.336, 12.852], [9.513, 2.61, 20.886], [3.992, 4.432, 18.289], [4.262, 1.199, 20.405], [6.018, 7.862, 20.878], [2.696, 1.315, 13.813], [4.268, -0.055, 21.988], [4.27, 8.978, 20.594], [4.906, 9.975, 13.862], [4.639, 10.169, 15.911], [0.765, 3.725, 20.595], [10.086, 5.131, 15.579], [2.012, 3.863, 14.251], [9.718, 2.85, 18.806], [8.064, 3.41, 13.466], [0.388, 9.512, 14.614], [0.35, 1.05, 15.618], [5.33, 0.44, 11.496], [6.929, 9.224, 13.04], [6.347, 7.927, 15.008], [1.335, 3.094, 12.228], [7.8, 5.581, 12.043], [4.396, 6.185, 17.171], [3.823, 7.91, 13.446], [4.008, 1.131, 18.38], [3.5, 4.831, 9.457]]}, "run_times": ["melt and quench of 2 cells with the learned potential PET-MAD, 64 runs (159 atoms): 2,047 to 5,089 s each on 4 vCPUs (AMD EPYC, Intel Xeon).", "r²SCAN relaxation, 128 runs (159 atoms): 94 to 1,174 s each on 16 vCPUs (AMD EPYC, Intel Xeon).", "HSE06 single point, 4 runs (159 atoms): 416 to 817 s each on 16 vCPUs (AMD EPYC, Intel Xeon)."]}